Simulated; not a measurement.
{"formula": "Sr3Au4Al7", "space_group": "C2/m", "property": "optical response and colour of a metal", "method": {"name": "r²SCAN", "program": "dft", "known_error": "In our tests on 21 metals, its reflectance near 633 nm missed the measured one by 4 percentage points in the median, but by 19 to 28 in copper, TiN and AuAl₂, and in an earlier test by 38 in VN."}, "notes": ["The spectrum is that of independent particles, without local fields or spin–orbit coupling. The free electrons' damping isn't calculated, but taken as 0.1 eV. The transitions between bands are smeared by 0.1 eV, and their lifetimes, which would smooth peaks and dips, are left out.", "A reflectance is a flat surface's at normal incidence, and the colour is that of its mirror reflection in daylight. They and ε are means over polarisations. The film is free-standing and has that mean ε, and the sunlight is AM1.5G. The sphere is far smaller than the wavelength, and a value for a range is a mean over photon energy.", "r²SCAN puts the filled d bands of Au too high, so any transitions from them begin too low, in a true metal by some tenths of an eV.", "The lowest plasmon is taken as the first energy at which ε₁ rises through zero with an ε₂ under 2, or under 5 if that zero is sharp. The strongest peak of energy loss can lie far higher. Over 8 eV ε₁ often grazes zero, so the plasmon can be many eV wide, and another zero could have counted. Its energy hasn't been tested against measurement."], "values": {"unscreened_plasma_energy_of_free_electrons_eV": 3.72, "least_unscreened_plasma_energy_over_polarisations_eV": 2.41, "polarisation_of_plasmon_and_onset": "in the direction in which the crystal conducts best", "lowest_plasmon_eV": 13.14, "interband_onset_eV": null, "reflectance_percent": {"450 nm": 60, "550 nm": 65, "633 nm": 64, "650 nm": 64}, "permittivity_at_633_nm": {"ε1": -8.7, "ε2": 20}, "interband_ε2": {"0.5 eV": 73, "0.75 eV": 73, "1 eV": 51, "1.25 eV": 38, "1.5 eV": 30, "2 eV": 20, "3 eV": 9.8, "5 eV": 5.3}, "plasmonic_quality_−ε1/ε2_at_633_nm": 0.43, "colour_CIELAB": {"L*": 84, "a*": -2, "b*": 3, "C*": 4}, "sunlight_absorbed_by_an_opaque_piece_percent": 33, "daylight_through_a_10_nm_film_percent": 23, "width_of_hyperbolic_range_eV": 0.0, "absorption_of_a_small_sphere_in_water_um2_per_um3": {"400 to 700 nm": 18, "700 to 1350 nm": 4.1}, "mean_interband_ε2_from_800_to_2500_nm": 52}, "structure": {"cell": {"a": 16.396, "b": 4.41, "c": 10, "beta": 125.71}, "sites": [["Sr", "2a", 0, 0, 0], ["Sr", "4i", 0.3032, 0, 0.3063], ["Au", "4i", 0.1215, 0, 0.8425], ["Au", "4i", 0.3421, 0, 0.7098], ["Al", "2c", 0, 0, 0.5], ["Al", "4i", 0.1421, 0, 0.4157], ["Al", "4i", 0.3215, 0, 0.98], ["Al", "4i", 0.4997, 0, 0.7038]], "relaxed_in": "r²SCAN", "starting_structure": "a calculated one from the Alexandria database"}, "ground_state": {"method": "r²SCAN", "program": "dft", "energy_above_hull_meV_per_atom": 58, "magnetic_order": "none"}, "notes_on_the_results": {"notes": ["The free electrons' plasma energy is 3.72 eV (4.9 along b, 3.4 nearly perpendicular to the bc plane and 2.4 at 4° from c). The plasmon is given for light polarised in the direction in which the crystal conducts best. With the transitions between bands, the lowest plasmon lies at 13.14 eV, where that polarisation's ε₁ rises through zero and ε₂, with the free electrons' part, is 0.83.", "For light polarised in the direction in which the crystal conducts best, the ε₂ of the transitions between bands is already over 1 at 0.3 eV, the lowest energy that is looked at, so no onset is given. A clear window, in which it stays under 1 just above the plasmon, is looked for only where the plasmon lies under 5 eV.", "At 633 nm, depending on the polarisation, the reflectance runs from 61 to 66%, a contrast of 5 points.", "The absorption of a small sphere of it in water has no strong, clear peak between 0.5 and 5 eV, but rises to 102 μm² per μm³ by 5 eV. The sphere's plasmon needs ε₁ near −3.5 and a small ε₂.", "From 0.3 eV, the lowest energy that is looked at, to 0.83 eV, ε₁ is negative for one polarisation and positive for another. But to count as hyperbolic it has to be larger in size than ε₂ in both, and no such range is 0.05 eV wide. Within that stretch it comes nearest at 0.52 eV, where ε is −63 + 75i along b and 33 + 85i at 24° from c."]}, "run_times": {"this_property": ["r²SCAN single point with independent-particle optics (14 atoms, 240 k-points, 165 bands, k·p interpolation between the k-points): 63 s on 16 vCPUs (AMD EPYC)."]}}